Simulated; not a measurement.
{"series": "Loss of I from InIₙH₃₋ₙ as a radical, in the gas", "what_changes": "the number of I ligands, n", "about": "These values are gathered from the members' own records, and the series may have further members that aren't given here. A pair of members is compared in the methods that have both. The methods disagree on it if two put it in opposite orders, each by more than any stated margin, and it's otherwise too close to tell if one is within that margin. Signs are counted likewise. A percentage is null where the mean size is within the margin. Agreement between methods doesn't show that they're right.", "quantities": [{"quantity": "the reaction's enthalpy at 298 K, in kJ/mol", "methods_and_checks": ["Single points, in Gaussian bases, on PBE0-D3(BJ) structures, with shared vibrational and spin–orbit terms. CCSD(T) is in a triple-zeta basis, with MP2's correction to quadruple zeta. A member may never have been made. The check that follows covers only the members that are marked as within it. On 36 measured main-group bond enthalpies (nearly all to H, halogens or alkyls, and none of them to Ga or In), ωB97M-V is off by a mean of 10 kJ/mol (3.1%), and passes the marks that were set beforehand."], "members": [{"member": "InH2I", "ωB97M-V": 289.6, "PBE0-D3(BJ)": 296.4, "r²SCAN-D4": 292.6, "ωB97M(2)": 301.4, "CCSD(T)": 298.1}, {"member": "InHI2", "ωB97M-V": 264.2, "PBE0-D3(BJ)": 268.9, "r²SCAN-D4": 263.4, "ωB97M(2)": 276.8, "CCSD(T)": 272.4}, {"member": "InI3", "ωB97M-V": 238.6, "PBE0-D3(BJ)": 242.4, "r²SCAN-D4": 237.5, "ωB97M(2)": 253.2, "CCSD(T)": 247.1}], "agreement": {"margin": 4.0, "all methods": {"on_each_member's_sign": {"agree": 3, "disagree": 0}, "on_each_pair's_order": {"agree": 3, "disagree": 0}}, "PBE0-D3(BJ) against ωB97M-V": {"on_each_member's_sign": {"agree": 3, "disagree": 0}, "on_each_pair's_order": {"agree": 3, "disagree": 0}, "mean_difference": 5.1, "mean_absolute_difference_as_percent_of_the_mean_size": 1.9, "mean_absolute_difference_in_changes_between_members_as_percent_of_their_mean_size": 5.9}, "r²SCAN-D4 against ωB97M-V": {"on_each_member's_sign": {"agree": 3, "disagree": 0}, "on_each_pair's_order": {"agree": 3, "disagree": 0}, "mean_difference": 0.367, "mean_absolute_difference_as_percent_of_the_mean_size": 0.6, "mean_absolute_difference_in_changes_between_members_as_percent_of_their_mean_size": 8.0}, "ωB97M(2) against ωB97M-V": {"on_each_member's_sign": {"agree": 3, "disagree": 0}, "on_each_pair's_order": {"agree": 3, "disagree": 0}, "mean_difference": 13.0, "mean_absolute_difference_as_percent_of_the_mean_size": 4.9, "mean_absolute_difference_in_changes_between_members_as_percent_of_their_mean_size": 5.5}, "CCSD(T) against ωB97M-V": {"on_each_member's_sign": {"agree": 3, "disagree": 0}, "on_each_pair's_order": {"agree": 3, "disagree": 0}, "mean_difference": 8.4, "mean_absolute_difference_as_percent_of_the_mean_size": 3.2, "mean_absolute_difference_in_changes_between_members_as_percent_of_their_mean_size": 0.6}}}, {"quantity": "the length of the bond that breaks, in Å", "methods_and_checks": ["Relaxed in PBE0-D3(BJ), in the DFT code. On 33 measured gas-phase bond lengths, PBE0-D3(BJ) is off by a mean of 0.009 Å (0.5%), and passes the marks that were set beforehand."], "members": [{"member": "InH2I", "PBE0-D3(BJ)": 2.674}, {"member": "InHI2", "PBE0-D3(BJ)": 2.649}, {"member": "InI3", "PBE0-D3(BJ)": 2.639}]}]}